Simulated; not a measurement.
{"reaction": "BCpCl2 → BCpCl + Cl", "what": "Loss of Cl from dichloro(cyclopentadienyl)borane as a radical, in the gas", "ligands": {"Cp": "cyclopentadienyl"}, "about": "Each species is calculated as one uncharged molecule in vacuum, in its lowest form found, whatever its form in a real solid, liquid or vapour. Molecules are chosen to fill series, and some have never been made.", "series": ["Loss of Cl from MCpCl2 as a radical, in the gas", "Loss of Cl from BCl2Z as a radical, in the gas"], "method": {"program": "The DFT code, in Gaussian basis sets, with all electrons and scalar relativity (X2C).", "structures": "Shapes, conformers and spins were searched with the learned potential OrbMol-v2. The lowest few of each spin were then relaxed in PBE0-D3(BJ), which also gave the harmonic vibrations. That used x2c-TZVPPall on C and H, and the energies' basis on other atoms.", "energies": "Single points on those structures, each with a search for lower electronic states, in x2c-TZVPPall (quadruple zeta from K on) with added diffuse functions, and with no counterpoise correction. Open shells are unrestricted, and so is a singlet where that lowers it. Each species has the spin that is lowest in ωB97M-V, which is the main method. ωB97M(2) is a double hybrid.", "CCSD(T)": "On restricted Hartree–Fock orbitals, in x2c-TZVPPall, plus MP2's change on going to x2c-QZVPPall with added diffuse functions. Hf to Hg instead have cc-pwCVTZ-PP and cc-pwCVQZ-PP, with core potentials. The valence is correlated, with any shells just under it, and the rest is frozen. It isn't extrapolated to a complete basis.", "thermal_terms": "An ideal gas at 1 bar, of rigid rotors with PBE0-D3(BJ)'s unscaled harmonic vibrations. The entropy of modes under about 100 cm⁻¹ is damped by Grimme's formula. Only one conformer counts, so entropies and free energies of floppy molecules are rough. All the methods share these terms, and the spin–orbit shift.", "charges_and_bond_orders": "Intrinsic charges and spin populations come from the DFT code's own form of intrinsic atomic orbitals, and bond orders are Wiberg–Mayer indices in similar orbitals.", "spin_orbit_coupling": "Only degenerate radicals' first-order lowering is counted, from their PBE0 orbitals, or for a free atom from the DFT code's built-in PBE atom."}, "check_against_measurements": "This reaction counts as unchecked, as the check had too few cases like it. On 36 measured main-group bond enthalpies (nearly all to H, halogens or alkyls, and none of them to Ga or In), ωB97M-V is off by a mean of 10 kJ/mol (3.1%), and passes the marks that were set beforehand.", "check_of_the_search": "Of 139 random reactions that were searched again, with 2.5 times the effort and other random starts, 0 of 263 species and 2 of 32 saddles came out over 4 kJ/mol lower. The largest fall in a barrier was 41 kJ/mol (13%). The reaction enthalpies moved by a mean of 0.1 kJ/mol (0.04%). That leaves out 1 whose repeat hadn't ended.", "products_less_reactants": {"enthalpy_at_298_K_kJ_per_mol": {"ωB97M-V": 489.0, "PBE0-D3(BJ)": 467.2, "r²SCAN-D4": 468.0, "ωB97M(2)": 493.0, "CCSD(T)": 492.1}, "agreement": "The 5 values agree on its sign. They span 26 kJ/mol, or 5% of ωB97M-V's.", "its_parts_kJ_per_mol": {"ωB97M-V electronic energy": 500.0, "spin–orbit shift": -3.7, "PBE0-D3(BJ) zero-point energy": -9.8, "heating to 298 K": 2.5}, "PBE0-D3(BJ)_entropy_at_298_K_J_per_mol_K": 128, "ωB97M-V_Gibbs_energy_at_1_bar_kJ_per_mol": {"298 K": 451, "500 K": 423, "700 K": 394}, "D3(BJ)_dispersion's_part_of_PBE0's_value_kJ_per_mol": 9.8}, "the_broken_bond_in_PBE0-D3(BJ)": {"ligand": "Cl", "distances_Å": {"B–Cl": 1.754}, "bond_order": 1.19, "relaxed_force_constant_N_per_m": 331, "ligand's_intrinsic_charge_e": -0.08, "ligand's_Bader_charge_e": -0.71, "electronic_energy_to_part_the_unrelaxed_fragments_kJ_per_mol": 510, "their_relaxation_afterwards_kJ_per_mol": {"the rest": -32, "the ligand": 0}}, "ceilings_on_the_rate": {"method": "A rough ceiling, as no path was searched: the equilibrium constant, times the rate at which the two products would rejoin if every collision of hard spheres 5 Å across did so, and at most kT/h. A barrier to rejoining, a change of spin or the need to line up makes the real rate lower, perhaps by powers of ten. It's the forward rate alone, in the high-pressure limit, so a small molecule at a reactor's pressure can be far slower, and a surface far faster. The rates aren't checked against measurements, and an error of 10 kJ/mol changes one 8-fold at 300 °C. The methods share their entropies, whose error can be tenfold too, and isn't in the spread.", "200 °C": {"log10_of_the_rate_per_s": {"ωB97M-V": -37.2, "PBE0-D3(BJ)": -34.8, "r²SCAN-D4": -34.9, "ωB97M(2)": -37.7, "CCSD(T)": -37.6}, "spread_across_methods_in_powers_of_ten": 2.8, "in_ωB97M-V": {"set_by": "the products' parting", "ΔH_kJ_per_mol": 490, "log10_of_the_prefactor_of_exp(−ΔH/RT)_per_s": 16.9}}, "300 °C": {"log10_of_the_rate_per_s": {"ωB97M-V": -27.8, "PBE0-D3(BJ)": -25.8, "r²SCAN-D4": -25.9, "ωB97M(2)": -28.1, "CCSD(T)": -28.1}, "spread_across_methods_in_powers_of_ten": 2.3, "in_ωB97M-V": {"set_by": "the products' parting", "ΔH_kJ_per_mol": 490, "log10_of_the_prefactor_of_exp(−ΔH/RT)_per_s": 16.9}}, "400 °C": {"log10_of_the_rate_per_s": {"ωB97M-V": -21.1, "PBE0-D3(BJ)": -19.4, "r²SCAN-D4": -19.5, "ωB97M(2)": -21.4, "CCSD(T)": -21.4}, "spread_across_methods_in_powers_of_ten": 2.0, "in_ωB97M-V": {"set_by": "the products' parting", "ΔH_kJ_per_mol": 491, "log10_of_the_prefactor_of_exp(−ΔH/RT)_per_s": 17.0}}}, "species": [{"species": "BCpCl2", "name": "dichloro(cyclopentadienyl)borane", "formula": "C5H5BCl2", "spin": "singlet", "starts_relaxed": {"by the learned potential": 32, "by DFT, until clearly higher": 2}, "in_PBE0-D3(BJ)": {"bonds_to_the_centre": [{"ligand": "Cp", "count": 1, "binds": "by 1 of its 5 possible donor atoms", "distances_Å": {"B–C": [1.575, 2.353, 2.573, 3.248, 3.355]}, "sum_of_those_bonds'_orders": 1.11, "relaxed_force_constant_N_per_m": 334, "ligand's_intrinsic_charge_e": -0.09}, {"ligand": "Cl", "count": 1, "distances_Å": {"B–Cl": 1.754}, "bond_order": 1.19, "relaxed_force_constant_N_per_m": 331, "ligand's_intrinsic_charge_e": -0.08}, {"ligand": "Cl", "count": 1, "distances_Å": {"B–Cl": 1.744}, "bond_order": 1.22, "relaxed_force_constant_N_per_m": 348, "ligand's_intrinsic_charge_e": -0.06}], "angles_degrees": {"Cl–B–Cl": [118], "Cl–B–Cp": [119, 123]}, "centre's_charge_e": {"intrinsic": 0.23, "Bader": 2.01}, "dipole_moment_D": 1.4, "highest_filled_level_eV": -6.75, "orbital_gap_eV": 5.21, "zero_point_energy_kJ_per_mol": 236.7, "entropy_at_298_K_J_per_mol_K": 372, "strongest_harmonic_infrared_bands_[cm⁻¹,km/mol]": [[768, 185], [910, 162], [1079, 108], [1097, 128], [1154, 60]], "atoms_Å": "B 0.000 0.000 0.000; C -0.604 0.862 -1.172; C -1.952 0.213 -1.297; C -2.031 -0.379 -2.506; C -0.817 -0.119 -3.252; C 0.015 0.624 -2.497; H -0.647 1.909 -0.861; H -2.700 0.217 -0.518; H -2.873 -0.949 -2.875; H -0.617 -0.481 -4.250; H 1.007 0.957 -2.763; Cl -0.247 0.525 1.656; Cl 0.863 -1.492 -0.263"}}, {"species": "BCpCl", "name": "chloro(cyclopentadienyl)boron", "formula": "C5H5BCl", "spin": "doublet", "⟨S²⟩_in_ωB97M-V": 0.753, "starts_relaxed": {"by the learned potential": 24, "by DFT, until clearly higher": 1}, "in_PBE0-D3(BJ)": {"bonds_to_the_centre": [{"ligand": "Cp", "count": 1, "binds": "by 3 of its 5 possible donor atoms", "distances_Å": {"B–C": [1.544, 1.719, 1.72, 2.416, 2.417]}, "sum_of_those_bonds'_orders": 2.26, "ligand's_intrinsic_charge_e": -0.08}, {"ligand": "Cl", "count": 1, "distances_Å": {"B–Cl": 1.741}, "bond_order": 1.18, "relaxed_force_constant_N_per_m": 353, "ligand's_intrinsic_charge_e": -0.07}], "angles_degrees": {"Cl–B–Cp": [165]}, "centre's_charge_e": {"intrinsic": 0.14, "Bader": 1.66}, "centre's_intrinsic_spin_population": 0.45, "dipole_moment_D": 1.57, "highest_filled_level_eV": -5.0, "orbital_gap_eV": 2.8, "zero_point_energy_kJ_per_mol": 226.9, "entropy_at_298_K_J_per_mol_K": 335, "strongest_harmonic_infrared_bands_[cm⁻¹,km/mol]": [[794, 57], [829, 46], [1027, 100], [1190, 126], [1384, 44]], "atoms_Å": "B 0.000 0.000 0.000; C 0.978 -0.894 0.794; C 1.625 -0.375 -0.421; C 2.239 0.902 -0.120; C 1.702 1.355 1.051; C 0.742 0.372 1.506; H 0.797 -1.911 1.105; H 1.868 -1.000 -1.267; H 2.879 1.454 -0.792; H 1.836 2.336 1.484; H 0.177 0.430 2.424; Cl -1.587 -0.036 -0.714"}}, {"species": "Cl", "name": "chlorine atom", "formula": "Cl", "smiles": "[Cl]", "spin": "doublet", "⟨S²⟩_in_ωB97M-V": 0.752}], "run_times": ["search over shapes, conformers and spins, with the learned potential OrbMol-v2, 2 runs (12 to 13 atoms): 39 to 53 s each on 4 vCPUs (AMD EPYC, Intel Xeon).", "PBE0-D3(BJ) relaxations and vibrations, in the DFT code (13 atoms): 64 s on 8 vCPUs (AMD EPYC).", "single points in four functionals, with PBE0's charges and bond orders, in the DFT code (13 atoms): 60 s on 8 vCPUs (AMD EPYC).", "PBE0-D3(BJ) relaxations and vibrations, in the DFT code, 2 runs (1 to 12 atoms): 5 to 133 s each on 4 vCPUs (AMD EPYC, Intel Xeon).", "single points in four functionals, with PBE0's charges and bond orders, in the DFT code, 2 runs (1 to 12 atoms): 7 to 85 s each on 4 vCPUs (AMD EPYC, Intel Xeon).", "CCSD(T) in a triple-zeta basis, and MP2 in a quadruple-zeta one, in the DFT code, 2 runs (12 to 13 atoms): 98 to 248 s each on 16 vCPUs (AMD EPYC, Intel Xeon).", "CCSD(T) in a triple-zeta basis, and MP2 in a quadruple-zeta one, in the DFT code (1 atoms): 4 s on 4 vCPUs (AMD EPYC).", "PBE0-D3(BJ) single points of the two unrelaxed fragments, in the DFT code (12 atoms): 10 s on 4 vCPUs (AMD EPYC)."]}